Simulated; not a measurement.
{"formula": "CuTaN2", "space_group": "R-3m", "property": "quasiparticle band gap", "method": {"name": "G₀W₀ from r²SCAN with the DFT code's correction for the incomplete basis, without phonons or spin–orbit coupling, but for the values that name the coupling", "program": "The DFT code, with the basis correction from", "known_error": "In our tests on 40 compounds of Cu, G₀W₀ from r²SCAN with the basis correction and the self-energy's diagonal alone missed 26 measured band gaps by 0.3 eV on average (by 14% in the median) and by 0.8 at worst, and was too wide in 6 and too narrow in 20. It lay from 0.19 eV below to 0.78 eV above the 14 measured optical gaps, which excitons can lower, and differed from them by 7% in the median. Spin–orbit coupling was included in those tests."}, "notes": ["For the gap with spin–orbit coupling, each band edge is moved as the coupling moves it in r²SCAN.", "Coordinates of k are in the reciprocal axes of the conventional cell."], "values": {"band_gap_eV": 1.22, "gap_type": "indirect", "valence_top_at": "zone-boundary point k = (0, 0, 1.5)", "conduction_bottom_at": "zone-boundary point k = (0.5, 0, 0.5)", "least_direct_gap_eV": 1.49, "least_direct_gap_at": "zone-boundary point k = (0.5, 0, 0.5)", "numerical_error_eV": 0.25, "quasiparticle_weight_at_valence_top": 0.71, "quasiparticle_weight_at_conduction_bottom": 0.77, "gap_between_the_same_states_in_r²SCAN_eV": 0.75, "gap_between_the_same_states_with_bare_exchange_eV": 9.2, "band_gap_with_spin_orbit_eV": 1.15, "least_direct_gap_with_spin_orbit_eV": 1.47}, "measured": ["Measured: optical gap 1.5 eV (powder, diffuse reflectance)."], "structure": {"cell": {"a": 3.139, "c": 17.389}, "sites": [["Cu", "3a", 0, 0, 0], ["Ta", "3b", 0, 0, 0.5], ["N", "6c", 0, 0, 0.1061]], "relaxed_in": "r²SCAN", "starting_structure": "a calculated one from the Materials Project"}, "ground_state": {"method": "r²SCAN", "program": "dft", "energy_above_hull_meV_per_atom": 149, "band_gap_eV": 0.75, "band_gap_with_spin_orbit_eV": 0.68, "magnetic_order": "none"}, "notes_on_the_results": {"notes": ["On 256 k-points, with the screening and the empty bands cut off at 100 eV, G₀W₀'s gap is an unconverged 0.82 eV between the final edge states. Extrapolating the mesh, from 108 and 256 points, changes that by −0.01 eV. The DFT code's own correction for the incomplete basis, taken from two further runs on that finer mesh, one without it and one with it and with the program's own choice of bands and screening cutoff, changes it by +0.40 eV. The numerical error is about ±0.25 eV, mostly from the basis. The basis's share of that error isn't measured for this crystal, but is taken as 40% of the correction, and at least 0.25 eV.", "The compact d levels of Cu converge very slowly with the basis in GW, so where they form a band edge, the gap rests on the DFT code's correction for that basis, and may be off by a few tenths of an eV.", "As is usual, this G₀W₀ takes only the self-energy's diagonal, and linearises the quasiparticle equation. The weights Z are from the runs without the basis correction.", "The DFT code gives the quasiparticle levels and their correction for the basis, and our own scripts extrapolate them in k-points and interpolate them onto a denser mesh of k-points."]}, "run_times": {"this_property": ["G₀W₀@r²SCAN quasiparticle energies with their ground state, 2 runs (4 atoms, 133 bands, 100 eV screening cutoff): 9 s (108 k-points) and 20 s (256 k-points) on 4 vCPUs (AMD EPYC).", "r²SCAN single point with band energies (4 atoms, 500 k-points, bands at 45 k-points): 5 s on 4 vCPUs (AMD EPYC).", "G₀W₀@r²SCAN quasiparticle energies without the basis correction, with their ground state (4 atoms, 256 k-points, 133 bands, 100 eV screening cutoff): 84 s on 4 vCPUs (Intel Xeon).", "G₀W₀@r²SCAN quasiparticle energies with the basis correction, with their ground state (4 atoms, 256 k-points, 104 bands, 100 eV screening cutoff): 77 s on 4 vCPUs (Intel Xeon).", "r²SCAN+SOC single point with band energies (4 atoms, 338 k-points, with a search for the band edges over many further k-points): 12 s on 4 vCPUs (AMD EPYC).", "Together these used 14 vCPU-minutes."]}}